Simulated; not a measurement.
{"series": "Crystals of M2(mmp)2Cl4 (mmp is COCC(C)(C)[O-])", "what_changes": "the metal M, or the crystal's form", "about": "These values are gathered from the members' own records, and the series may have further members that aren't given here. A pair of members is compared in the methods that have both. The methods disagree on it if two put it in opposite orders, each by more than any stated margin, and it's otherwise too close to tell if one is within that margin. Signs are counted likewise. A percentage is null where the mean size is within the margin. Agreement between methods doesn't show that they're right.", "quantities": [{"quantity": "the static energy of sublimation, in kJ/mol", "methods_and_checks": ["Plane-wave PAW DFT in VASP 6.6.1, at 520 eV, without spin–orbit coupling. rev-vdW-DF2 relaxed the crystal, with its cell and in its starting symmetry unless a mode at Γ proved clearly unstable, and the free molecule. r²SCAN-D4, r²SCAN+rVV10 and, in all but the dearest crystals, PBE0-D4 are single points on those structures. The compound is taken to stay this crystal and to evaporate whole: melting, other crystal forms, the loss of a ligand and decomposition weren't calculated, so a value doesn't show that it can be sublimed. In a check against measurements, rev-vdW-DF2 met our marks for enthalpies and temperatures, but missed our mark for changes between like compounds. They're mostly halides, carbonyls, cyclopentadienyls and β-diketonates, with no amide or alkoxide. Some vibrations, single points and gases' shapes were redone after its first scores. On 69 measured crystals the enthalpy's mean error was 13% in rev-vdW-DF2, 13% in r²SCAN-D4, 19% in r²SCAN+rVV10 and 11% in PBE0-D4, with biases of +8%, +3%, +17% and +3%. Part of that is the measurements', as two of one compound differ by 13% on average, in the 39 that have several. In rev-vdW-DF2 the change between 92 like pairs was off by 14 kJ/mol (81% of its mean size), with the right sign in 40 of the 53 changes of 10 kJ/mol or more. On 29, the kelvins at which a measured pressure is reached were off by 8%, 12%, 8% and 12%, in that order of methods, and the pressures by a mean 1.0, 1.6, 1.0 and 1.7 powers of ten. For the 16 metal-organics, hypothetical packings included, log10 of the calculated pressure over the measured one averaged +1.2, +1.9, +0.1 and +2.4, and 9 M(acac)3's entropies of sublimation were 12 to 20% too high, which r²SCAN+rVV10's high enthalpies offset. Hypothetical packings were off by 24% in 25 enthalpies and 15% in 6 temperatures, in rev-vdW-DF2. The worst temperature, ZrBr4's, was off by -44%."], "members": [{"member": "Al2(mmp)2Cl4 in P2_1/c, hypothetical, packed as its analogue in COD 7051962", "rev-vdW-DF2": 150.4, "r²SCAN-D4": 136.3, "r²SCAN+rVV10": 154.4, "PBE0-D4": 134.5}, {"member": "Ga2(mmp)2Cl4 in P2_1/c, COD 7051962", "rev-vdW-DF2": 144.0, "r²SCAN-D4": 134.9, "r²SCAN+rVV10": 150.8, "PBE0-D4": 134.4}], "agreement": {"margin": 2.0, "all methods": {"on_each_member's_sign": {"agree": 2, "disagree": 0}, "on_each_pair's_order": {"agree": 0, "disagree": 0, "too_close_to_tell": 1}}, "r²SCAN-D4 against rev-vdW-DF2": {"on_each_member's_sign": {"agree": 2, "disagree": 0}, "on_each_pair's_order": {"agree": 0, "disagree": 0, "too_close_to_tell": 1}, "mean_difference": -11.6, "mean_absolute_difference_as_percent_of_the_mean_size": 7.9, "mean_absolute_difference_in_changes_between_members_as_percent_of_their_mean_size": 78.1}, "r²SCAN+rVV10 against rev-vdW-DF2": {"on_each_member's_sign": {"agree": 2, "disagree": 0}, "on_each_pair's_order": {"agree": 1, "disagree": 0}, "mean_difference": 5.4, "mean_absolute_difference_as_percent_of_the_mean_size": 3.7, "mean_absolute_difference_in_changes_between_members_as_percent_of_their_mean_size": 43.8}, "PBE0-D4 against rev-vdW-DF2": {"on_each_member's_sign": {"agree": 2, "disagree": 0}, "on_each_pair's_order": {"agree": 0, "disagree": 0, "too_close_to_tell": 1}, "mean_difference": -12.8, "mean_absolute_difference_as_percent_of_the_mean_size": 8.7, "mean_absolute_difference_in_changes_between_members_as_percent_of_their_mean_size": 98.4}}}]}